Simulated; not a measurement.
{"defect": "interstitial N", "place": "in the electrode's outer plane at interface 1", "stack": "monoclinic HfO₂(010) between TiN(001) electrodes with 7.5 more O per nm²", "series": ["Interstitial N, in a stack of monoclinic HfO₂(010) between TiN(001) electrodes with 7.5 more O per nm², by its depth", "Interstitials at interface 1, in a stack of monoclinic HfO₂(010) between TiN(001) electrodes with 7.5 more O per nm², by the element", "Interstitial N at the interface, for monoclinic HfO₂ between electrodes, by the electrode"], "model": "The clean cell has 304 atoms and an area of 107 Å², with sides of 10.6 and 10.7 Å. It repeats the electrode and the oxide with no vacuum, so it's a shorted capacitor with two interfaces, whose outer planes of metal are 21.9 Å apart. The electrode is 5 atomic planes of rock-salt TiN(001). It's strained by +2.5% and −3.0% in the plane, to fit the oxide, which has r²SCAN's lattice. The oxide has 8 O atoms beyond its formula for each interface. From interface 1 to 2, its planes of 8 cations have 16, 16, 16, 16, 16, 16, 16 and 16 O atoms before, between and after them. The learned potential PET-MAD annealed its faces from 2200 K, with springs that kept the electrode whole and the layers from mixing. r²SCAN took the lowest of 3 such stacks, tried 14 local disturbances on it (none of the last round lowered it by over 0.06 eV), and relaxed its atoms and period. It is one model, and a real interface has many structures.", "method": "Plane-wave PAW DFT, with waves that fade out about a cutoff of 510 eV and end at 561, a shifted 2×2×1 k-mesh and 0.2 eV of Gaussian smearing, extrapolated to none. The meta-GGA r²SCAN relaxed all the atoms. The screened hybrid HSE06, the meta-GGA LAK and the GGA PBEsol are single points on its structures. Each functional's last run had a search for lower electronic states, and a free spin unless a note says otherwise. A hybrid gives the oxide the widest gap of these, and is the least suited to the metal. The learned potential PET-MAD tried it in 14 voids of this region, and relaxed 30 more starts around the best. r²SCAN relaxed 5 of the resulting forms. Before r²SCAN's lowest form was chosen, another learned potential relaxed 64 distortions of the best so far, and r²SCAN relaxed 3 of the new forms that it gave. The lattice is the clean stack's. Every formation energy includes r²SCAN's step to a 4×4×1 mesh, which is +0.05 eV. The oxide's band edges are its bulk's in the same functional, lined up by the potential at its inner atoms. The cell is neutral, so any charge on the defect comes from the electrodes, whose Fermi level sets it. Every value is for this cell's 9.4 × 10¹³ defects per cm², with no correction to a lone defect. Inside the oxide that density favours smaller charges, lowers a positive defect's levels and raises a negative one's. No value has vibrations or temperature.", "known_errors": "Against 10 measured barriers for electrons, in stacks with stoichiometric interfaces, HSE06 was 1.34 eV off on average (42% of their size), mostly too low. That failed our check, as it did no better between like cases than predicting no change. Against 8 measured barriers for electrons, in stacks with oxidised interfaces, HSE06 was 0.80 eV off on average (25% of their size), mostly too low. That failed our check, as it did no better between like cases than predicting no change. A defect's shift of the barrier had the measured sign in 9 of 9 cases in HSE06, as a median over sites, though 7 of those medians were under 0.1 eV. No formation energy or size of a shift was checked. Where this model's barriers differ from a real gate's, a defect inside the oxide can take another charge there, and its energy differs by about its charge times that. In r²SCAN, doubling the cell's area (at one k-point) lowered the formation energies of charged defects inside the oxide by 0.07 to 0.21 eV in HfO₂ (four cases, averaging 3.5% of their mean size) and by 0.4 to 0.5 eV in SiO₂ (three, 23%). It moved two in amorphous Al₂O₃ by −0.1 and +0.7 eV, the second of which had rebuilt the small cell's glass, and two at an interface by up to 0.06 eV. A harder search, from other random starts, agreed within 0.02 eV in 22 of 23 sampled cases, and lowered one O vacancy in a glass by 1.4 eV (23%). Both used only PET-MAD. Further starts from another learned potential lowered 5 of 50 cases by over 0.1 eV, by a median of 0.4 eV (19%) and up to 4.8, and the method says whether this case had those. No search annealed, so a lower form can still be missed, above all in a glass.", "conventions": "A formation energy exchanges atoms with N₂ molecules. Edges and peaks count from the Fermi level, and the near atoms' places from the defect, with z rising through the oxide from interface 1 to 2. The barrier runs from the Fermi level to the oxide's conduction edge. The bands' shift fades towards a far electrode because the two are shorted. The barrier's shift follows that of the bands back to the nearer interface, and a positive one raises the electrode's effective work function.", "formation_energy_eV": {"HSE06": 0.67, "LAK": 0.81, "r²SCAN": 0.7, "PBEsol": 0.59}, "electron_barrier_of_the_clean_interface_eV": {"HSE06": 2.23, "LAK": 2.04, "r²SCAN": 1.93, "PBEsol": 1.67}, "shift_of_that_barrier_eV": {"HSE06": 0.1, "LAK": 0.07, "r²SCAN": 0.07, "PBEsol": 0.06}, "agreement_of_the_functionals": {"formation_energy": "the same sign in all, with a spread of 0.22 eV, or 32% of its mean size", "shift_of_the_barrier": "the same sign in all, with a spread of 0.04 eV, or 53% of its mean size"}, "relaxed_structure": {"r²SCAN": {"bonds_angstrom": {"N305": {"N107": 1.4, "Ti92": 2.04, "Ti118": 2.04, "Ti119": 2.16}}, "new_bonds_between_host_atoms_angstrom": {"N99–Ti103": 2.43, "N100–Ti103": 2.24, "Ti111–O121": 2.22, "Ti119–O289": 2.31}, "broken_bonds_angstrom": {"N79–Ti111": 3.07, "N100–Ti112": 3.12, "N106–Ti111": 2.87, "N107–Ti118": 3.07, "N107–Ti119": 3.24, "N108–Ti119": 2.88, "Ti118–O293": 2.74}, "largest_move_of_a_host_atom_angstrom": {"within 5 Å": 0.8, "beyond": 0.33}, "near_atoms_angstrom": {"N305": [0.0, 0.0, 0.0], "N107": [-0.85, 1.11, -0.07], "Ti92": [-0.4, 0.54, -1.93], "Ti118": [1.96, 0.06, 0.57], "Ti119": [-0.3, -1.92, 0.95], "N116": [1.45, -2.0, -0.27], "Ti112": [-2.53, 0.52, 0.86], "O293": [0.5, -1.36, 2.41], "O124": [-1.74, -0.5, 2.19], "O126": [1.56, 1.08, 2.14], "N88": [1.65, 0.16, -2.38], "N89": [-0.7, -1.54, -2.37], "N108": [-2.82, -1.17, -0.22], "N106": [2.08, 2.25, -0.22], "Ti111": [-0.53, 3.02, 0.67], "O292": [-1.08, 2.01, 2.24], "Ti95": [1.35, -1.9, -2.26]}}}, "other_minima_without_the_electronic_search": {"r²SCAN": [{"eV_higher": 0.08, "bonded_to": "three Ti and one N"}, {"eV_higher": 0.11, "bonded_to": "three Ti, one Hf and one N"}, {"eV_higher": 0.44, "bonded_to": "three Ti and one N"}, {"eV_higher": 0.47, "bonded_to": "three Ti and one N"}]}, "electrons": {"HSE06": {"oxide_edges_nearest_the_defect_in_the_clean_stack_eV": {"valence": -3.45, "conduction": 2.23}, "bader_charges": {"N305": -1.01, "N107": -1.0, "Ti92": 2.01, "Ti118": 2.22, "Ti119": 2.23}, "their_changes_from_the_clean_stack": {"N107": 0.66, "Ti92": -0.03, "Ti118": 0.0, "Ti119": -0.01}, "spin_on_the_near_atoms_muB": 0.0, "shift_of_the_oxide's_bands_eV_by_distance_from_that_interface": {"5 Å": 0.06, "8 Å": 0.08, "11 Å": 0.06, "14 Å": 0.05, "17 Å": 0.03}}, "LAK": {"oxide_edges_nearest_the_defect_in_the_clean_stack_eV": {"valence": -2.76, "conduction": 2.04}, "bader_charges": {"N305": -1.0, "N107": -0.99, "Ti92": 2.02, "Ti118": 2.2, "Ti119": 2.21}, "their_changes_from_the_clean_stack": {"N107": 0.66, "Ti92": -0.03, "Ti118": 0.0, "Ti119": 0.0}, "spin_on_the_near_atoms_muB": 0.0, "shift_of_the_oxide's_bands_eV_by_distance_from_that_interface": {"5 Å": 0.04, "8 Å": 0.06, "11 Å": 0.04, "14 Å": 0.04, "17 Å": 0.02}}, "r²SCAN": {"oxide_edges_nearest_the_defect_in_the_clean_stack_eV": {"valence": -2.65, "conduction": 1.93}, "bader_charges": {"N305": -0.97, "N107": -0.97, "Ti92": 1.96, "Ti118": 2.15, "Ti119": 2.15}, "their_changes_from_the_clean_stack": {"N107": 0.64, "Ti92": -0.03, "Ti118": 0.0, "Ti119": 0.0}, "spin_on_the_near_atoms_muB": 0.0, "shift_of_the_oxide's_bands_eV_by_distance_from_that_interface": {"5 Å": 0.04, "8 Å": 0.06, "11 Å": 0.04, "14 Å": 0.04, "17 Å": 0.02}}, "PBEsol": {"oxide_edges_nearest_the_defect_in_the_clean_stack_eV": {"valence": -2.3, "conduction": 1.67}, "bader_charges": {"N305": -0.92, "N107": -0.92, "Ti92": 1.86, "Ti118": 2.04, "Ti119": 2.05}, "their_changes_from_the_clean_stack": {"N107": 0.6, "Ti92": -0.02, "Ti118": 0.0, "Ti119": 0.0}, "spin_on_the_near_atoms_muB": 0.0, "shift_of_the_oxide's_bands_eV_by_distance_from_that_interface": {"5 Å": 0.04, "8 Å": 0.05, "11 Å": 0.04, "14 Å": 0.03, "17 Å": 0.02}}}, "run_times": ["survey of an interstitial's places with the learned potential PET-MAD (305 atoms): 158 s on 16 vCPUs (AMD EPYC).", "search of the defect's forms with the learned potential PET-MAD (305 atoms): 338 s on 16 vCPUs (AMD EPYC).", "relaxation with r²SCAN, 10 runs (304 to 305 atoms): 142 to 705 s each on 16 vCPUs (AMD EPYC, Intel Xeon).", "single point with r²SCAN, 4 runs (304 to 305 atoms): 328 to 1,004 s each on 32 vCPUs (AMD EPYC).", "relaxations with a learned potential, and not DFT (305 atoms): 16 s on one shared H100.", "single point with HSE06 (304 atoms): 545 s on one H200.", "single point with HSE06 (305 atoms): 1,040 s on one H100.", "single point with LAK, 2 runs (304 to 305 atoms): 719 to 1,275 s each on 32 vCPUs (AMD EPYC).", "single point with PBEsol, 2 runs (304 to 305 atoms): 434 to 858 s each on 32 vCPUs (AMD EPYC)."]}